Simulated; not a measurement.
{"formula": "HfSiO4", "space_group": "I4_1/amd", "property": "surface energy and band edges", "of": {"face": "(1 0 0)", "termination": "O, with HfSiO2 at 1.21 Å beneath it as cut"}, "method": {"name": "r²SCAN on a slab, with HSE06 for the band edges that are marked so", "program": "dft", "known_error": "In our tests on ten faces, ionisation energies were on average 0.4 eV off in HSE06 and 0.8 in r²SCAN, and up to 1.1 and 1.7 too low (MgO), and seven faces' affinities 0.3 and 0.4 eV off on average, and up to 0.9 and 1.2; the surface energy is untested."}, "notes": ["The band edges are the crystal's own, and leave out the face's states in the gap.", "The cut breaks 10.2 Hf–O (2.12 Å) bonds per nm², for the two new faces together.", "The slab is bare and stoichiometric. A learned potential (PET-OMat) chose its cut and starting positions, from which r²SCAN relaxed it, with its middle held. A reconstruction may have been missed.", "The values leave out spin–orbit coupling.", "The remaining notes are on the crystal's structure and ground state.", "The gap in r²SCAN is typically 20 to 30% too narrow, by our tests."], "structure": {"origin_choice": 2, "cell": {"a": 6.582, "c": 5.971}, "sites": [["Hf", "4a", 0, 0.75, 0.125], ["Si", "4b", 0, 0.25, 0.375], ["O", "16h", 0, 0.0654, 0.1949]], "relaxed_in": "r²SCAN", "starting_structure": "a measured one from the Crystallography Open Database", "slab": {"atoms": 72, "thickness_A": 19.7, "surface_cell": {"a": 5.97, "b": 6.58, "gamma": 90.0}}}, "values": {"surface_energy_J_per_m2": 1.16, "ionisation_energy_eV": 8.29, "electron_affinity_eV": 2.29, "ionisation_energy_hse06_eV": 9.1, "electron_affinity_hse06_eV": 1.86, "gap_at_face_eV": 5.21, "filled_surface_states_above_valence_top_eV": 0.49, "empty_surface_states_below_conduction_bottom_eV": 0.3, "tensile_surface_stress_averaged_over_directions_N_per_m": 2.9, "outer_atoms_move_out_from_slab_middle_A": {"O": -0.05}}, "ground_state": {"method": "r²SCAN", "program": "dft", "energy_above_hull_meV_per_atom": 0, "magnetic_order": "none"}, "run_times": {"this_property": ["The learned potential PET-OMat, first guess at the structure, which DFT may not use (12 atoms): 11 s on 4 vCPUs (AMD EPYC).", "The learned potential PET-OMat, screening and relaxations of candidate slabs, 3 runs (at most 128 atoms): from 81 s (1 face) to 9.0 min (13 faces) on 16 vCPUs (AMD EPYC), summing to 13 min.", "r²SCAN relaxation in a fixed cell, 6 runs (9 k-points, cell with vacuum): from 28 s (48 atoms, 4 steps) to 1.9 min (72 atoms, 3 steps) on 16 vCPUs, summing to 5.7 min.", "r²SCAN single point, 4 runs (16 k-points, cell with vacuum): from 16 s (60 atoms) to 82 s (72 atoms) on 16 vCPUs (AMD EPYC), summing to 2.4 min.", "r²SCAN single point, 8 runs: from 3 s (12 atoms, 128 k-points) to 29 s (36 atoms, 16 k-points, cell with vacuum) on 4 vCPUs (AMD EPYC), summing to 2.0 min.", "r²SCAN single point with band energies, 3 runs (16 k-points, cell with vacuum): from 73 s (60 atoms, bands at 24 k-points) to 2.4 min (72 atoms, bands at 22 k-points) on 16 vCPUs (Intel Xeon), summing to 6.0 min.", "r²SCAN single point with band energies, 2 runs (12 atoms, bands at 1 k-point): 3 s (45 k-points) and 3 s (4×4×4 k-mesh) on 4 vCPUs (AMD EPYC).", "HSE06 single point with band energies (12 atoms, 45 k-points, bands at 4 k-points): 18 s on 16 vCPUs (AMD EPYC).", "HSE06 single point, 3 runs (cell with vacuum): from 3.4 min (36 atoms, 9 k-points) to 7.6 min (48 atoms, 6 k-points) on 16 vCPUs, summing to 14 min.", "Together these used 11 vCPU-hours.", "These runs were for 3 cuts of its faces together."]}}